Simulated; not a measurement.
{"formula": "BaSrNi2P2", "space_group": "P-3m1", "property": "a calculation that gave no result", "of": {"calculation": "magnetocrystalline anisotropy", "settings": {"functional": "r2SCAN", "self-consistent": false}}, "method": {"name": "magnetocrystalline anisotropy, for the crystal as relaxed in r²SCAN", "program": "dft"}, "caution": "The crystal's structure or ground state is in some doubt; see the notes after the results.", "structure": {"cell": {"a": 3.937, "c": 9.345}, "sites": [["Ba", "1a", 0, 0, 0], ["Sr", "1b", 0, 0, 0.5], ["Ni", "2d", "1/3", "2/3", 0.2588], ["P", "2d", "1/3", "2/3", 0.7382]], "relaxed_in": "r²SCAN", "starting_structure": "a calculated one from the Alexandria database"}, "ground_state": {"method": "r²SCAN", "program": "dft", "energy_above_hull_meV_per_atom": 109, "magnetic_order": "ferromagnetic", "kind_of_order_is_decided_in_this_method": false}, "notes_on_the_results": {"notes": ["The anisotropy is not settled, since its moments vanish in this functional.", "The remaining notes are on the crystal's structure and ground state.", "The magnetic order is undecided, since the lowest states are too close to rank with confidence. DFT often gives a metal weak moments that the real one lacks, so this one's may not be real."]}, "run_times": {"this_calculation": ["r²SCAN single point with force-theorem magnetic anisotropy, stopped by an error, 3 runs (6 atoms, 400 k-points, spin-polarised): 27 to 42 s each on 16 vCPUs (AMD EPYC), summing to 1.8 min."]}}